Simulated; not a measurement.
{"formula": "YBiO2S", "space_group": "P2_1/m", "property": "band gap", "method": {"name": "HSE06, without phonons or spin–orbit coupling, but for the values that name the coupling", "program": "dft", "known_error": "In our tests on 56 compounds of Tl, Pb or Bi, HSE06 without spin–orbit coupling missed the measured gap by 0.5 eV on average, and was usually too wide."}, "notes": ["HSE06's band edges were sought on its k-mesh, at points where the ground state's bands lie at or near their edges, and where its own levels pointed to a narrower gap. So a place that symmetry doesn't fix is usually taken from those bands, and is only rough.", "The change that spin–orbit coupling makes to the gap is from HSE06 made self-consistent with it.", "In our tests on 16 gaps under 4 eV, HSE06 with the coupling was 0.2 eV narrower than measured on average, and it can be 1 eV narrower in an ionic crystal.", "Coordinates of k are in the reciprocal axes of the conventional cell."], "values": {"band_gap_eV": 2.99, "gap_type": "indirect", "valence_top_at": "zone-boundary point k = (0, 0, 0.5)", "conduction_bottom_at": "near k = (0.48, 0.38, −0.54)", "least_direct_gap_eV": 3.58, "least_direct_gap_at": "zone-boundary point k = (0, 0, 0.5)", "band_gap_with_spin_orbit_eV": 2.72, "least_direct_gap_with_spin_orbit_eV": 3.1}, "structure": {"cell": {"a": 6.327, "b": 3.95, "c": 7.644, "beta": 105.76}, "sites": [["Y", "2e", 0.1957, 0.25, 0.4294], ["Bi", "2e", 0.1942, 0.25, 0.9095], ["O", "2e", 0.982, 0.25, 0.6301], ["O", "2e", 0.9947, 0.25, 0.119], ["S", "2e", 0.5609, 0.25, 0.3005]], "relaxed_in": "r²SCAN", "starting_structure": "a calculated one from the Alexandria database"}, "ground_state": {"method": "r²SCAN", "program": "dft", "energy_above_hull_meV_per_atom": 50, "band_gap_eV": 2.5, "band_gap_with_spin_orbit_eV": 2.23, "magnetic_order": "none"}, "run_times": {"this_property": ["HSE06 single point with band energies, 2 runs (10 atoms): 13 s (30 k-points, bands at 2 k-points) and 15 s (50 k-points, bands at 8 k-points) on 16 vCPUs (AMD EPYC).", "HSE06+SOC single point with band energies (10 atoms, 30 k-points, bands at 2 k-points): 76 s on 16 vCPUs (AMD EPYC).", "Together these used 28 vCPU-minutes."]}}